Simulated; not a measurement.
{"material": "amorphous W₆₄Nb₃₆", "family": "amorphous metals", "design": {"base": "W", "second": "Nb", "second_percent": 36, "third": null, "third_percent": 0, "fourth": null, "fourth_percent": 0}, "nominal_atomic_percent": {"Nb": 36.0, "W": 64.0}, "method": "The learned potential PET-MAD-S 1.6 cooled 6 melts of about 100 atoms (starting temperature 2900 to 3300 K) at 24 to 230 K/ps, with its pressure corrected to DFT's, to 45% of their starting temperature, and then to 300 K in a few ps. r²SCAN then relaxed each glass's atoms and volume at 0 K. So fast a quench leaves more disorder than a real glass has, and the composition may really crystallise or unmix. VASP then calculated the cells in r²SCAN at one k-point, without spin. A cell counts as relaxed if no force is over 0.15 eV/Å. For the moduli, our DFT code relaxed the atoms of each cell further, to a tolerance of 0.01 eV/Å, in r²SCAN at one k-point, at VASP's volume and with spin treated as in VASP. In the cells that gave moduli, no atom moved by more than 0.05 Å. Our DFT code then relaxed the atoms again under each of six strains, at ±1%. A cell gives no moduli if an atom then moves by over 0.15 Å. The cells that stay elastic may be stiffer than the others. One k-point is coarse for a metal, so a finer mesh could move the moduli either way. The moduli are Voigt's averages, an upper bound. Neighbours are counted within the mean of their solid-angle shells, and their means are over the atoms. The mean bond length averages each kind of bond's median. The formation energy is from the elements' crystals and molecules, whose runs had their own cutoff and k-meshes, with no correction.", "check_against_measurements": {"summary": "Against measurements on amorphous metals, this method's mean error, and its root-mean-square error in a change, were: density 3% high and 9% (31 cases); Young's modulus 9% low and 17% (58 cases, and 2 with no value). Over amorphous materials of all sorts, they were 1% high and 2% for 50 bond lengths, and 1% high and 13% for 53 coordination numbers. No formation energy or thermal conductivity was compared. Magnetisations were compared almost only for alloys rich in Fe, Co and Ni. The spins start parallel, so a dilute alloy can keep a moment here and really be no ferromagnet, as Co₄₅Y₅₅ did, with 0.12 T. Moduli for which DFT relaxed the atoms under strain, as here, weren't compared with measurements. In those that were, a learned potential proposed how the atoms shift, which relaxes them less fully, and so gives stiffer values. So this record's method is probably further below measured moduli, on average, than that comparison shows.", "properties": {"density": {"bar": "missed, with an error in a change of 9%, against a bar of 5.5% and 80% for predicting no change", "least_change_taken_as_resolved": "10%"}, "Young's modulus": {"bar": "unchecked", "least_change_taken_as_resolved": "22%"}}}, "density_g_per_cm3": {"mean": 14.551, "standard_error": 0.011, "cells": 6}, "youngs_modulus_gpa": {"mean": 143.666, "standard_error": 5.22, "cells": 4}, "mean_coordination": {"mean": 12.83, "standard_error": 0.04, "cells": 6}, "mean_bond_length_angstrom": {"mean": 2.941, "standard_error": 0.003, "cells": 6}, "formation_energy_ev_per_atom": {"mean": 0.327, "standard_error": 0.011, "cells": 6}, "reuss_lower_bound_on_youngs_modulus_gpa": 136.302, "neighbours": {"Nb": {"Nb": {"number": 4.944, "median_distance_angstrom": 3.059}, "W": {"number": 8.296, "median_distance_angstrom": 2.981}}, "W": {"Nb": {"number": 4.667, "median_distance_angstrom": 2.981}, "W": {"number": 7.932, "median_distance_angstrom": 2.853}}}, "notes_on_the_results": {"remarks": ["5 of the 6 melts showed Bragg peaks at first, and ended amorphous only when cooled again, faster.", "Cell 2 gave no elastic constants. An atom moved by over 0.15 Å under a strain of 1%, which doesn't count as elastic.", "Cell 4 gave no elastic constants. An atom moved by over 0.15 Å under a strain of 1%, which doesn't count as elastic."]}, "run_times": ["tight r²SCAN relaxation in our DFT code, 6 runs (100 atoms): 25 to 71 s each on 16 vCPUs (AMD EPYC).", "r²SCAN relaxations in our DFT code at a strain of each sign, 30 runs (100 atoms): 49 to 129 s each on 16 vCPUs (AMD EPYC, Intel Xeon)."]}